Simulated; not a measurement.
{"formula": "Sc3TiCu2", "space_group": "P4mm", "property": "orbital make-up of the electronic states", "method": {"name": "r²SCAN, with Löwdin's projections of the states", "program": "our DFT code", "known_error": "In our tests on 61 crystals, our DFT code and VASP agreed within 0.05 eV on a centre and 1 point on a share nine times in ten, but another choice of orbitals often changes a share by 10 to 60% of itself, and typically moves a centre by 0.1 eV, or by 0.3 for an early metal's d and 0.7 for a metal's p."}, "notes": ["Our DFT code projects the states on free atoms' orbitals, made orthogonal by Löwdin's method, and our own script averages over energy, so counts and shares are approximate.", "A shell's centre is the mean energy of the middle 80% of its filled states, over all its element's atoms, and its marks are the means around their 10% and 90% points. Its count includes its share of the bonds, so a formally empty shell has one too.", "Energies are from the Fermi level, and states are counted down to −12 eV, or −17 for Sc 3d and Ti 3d. A shell may have gaps between its marks, so its centre is a mean and needn't be a level. Weight in a distant band can pull a mark far out, and the centre too.", "Densities of states are of both spins, and are converged to about 5%, except beside narrow peaks and in dips. Those at the Fermi level are averaged over about 0.1 eV, so beside a steep edge they take in its tail.", "The rest of the states lies in shells that aren't named, such as most elements' outer s, or in no orbital, as between the atoms. Most metals' empty p shells aren't projected on, so their neighbours' counts and shares take in part of that weight.", "The d shell of Sc is wide enough to take in part of the neighbours' states, so its weight in the filled states and at the Fermi level can be too high.", "The remaining notes are on the crystal's structure and ground state.", "r²SCAN can give a metal moments that are too large, or that the real one lacks, and can choose the wrong order."], "structure": {"cell": {"a": 3.168, "c": 11.174}, "sites": [["Sc", "1a", 0, 0, 0], ["Sc", "1a", 0, 0, 0.296], ["Sc", "1b", 0.5, 0.5, 0.5287], ["Ti", "1b", 0.5, 0.5, 0.8068], ["Cu", "1a", 0, 0, 0.6851], ["Cu", "1b", 0.5, 0.5, 0.146]], "relaxed_in": "r²SCAN", "starting_structure": "a calculated one from the Open Quantum Materials Database"}, "values": {"filled_shells": {"Sc 3d": {"electrons_per_atom": 1.9, "centre_eV": -1.38, "lower_mark_eV": -3.7, "upper_mark_eV": -0.2}, "Ti 3d": {"electrons_per_atom": 2.9, "centre_eV": -1.4, "lower_mark_eV": -3.7, "upper_mark_eV": -0.3}, "Cu 3d": {"electrons_per_atom": 9.7, "centre_eV": -3.43, "lower_mark_eV": -3.9, "upper_mark_eV": -2.7}}, "states_at_the_fermi_level_per_eV_per_atom": 0.75, "mean_states_per_eV_per_atom_in_ranges_from_the_fermi_level": {"−1.5 to 0 eV": 0.86, "−0.3 to 0 eV": 0.99, "0 to 0.3 eV": 0.78, "0 to 1.5 eV": 1.21}, "shares_at_the_fermi_level_percent": {"Sc 3d": 59, "Ti 3d": 18, "Cu 3d": 5, "the rest": 19}, "states_at_the_fermi_level_per_eV_per_atom_of_its_element": {"Sc 3d": 0.89, "Ti 3d": 0.81, "Cu 3d": 0.11}}, "ground_state": {"method": "r²SCAN", "program": "our DFT code", "energy_above_hull_meV_per_atom": 104, "magnetic_order": "ferromagnetic"}, "notes_on_the_results": {"notes": ["Within 1.5 eV of the Fermi level the density of states, per eV and atom and averaged over about 0.1 eV, is highest (1.71) at +1.10 eV. Within 1.5 eV of the Fermi level it is lowest (0.64) at the lower end of that range."]}, "run_times": {"this_property": ["Our DFT code, r²SCAN single point with density of states (6 atoms, 484 k-points, 2,646-point k-mesh for the density of states, spin-polarised): 74 s on 16 vCPUs (Intel Xeon)."]}}